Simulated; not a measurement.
{"formula": "Ni5Pt3", "space_group": "Cmmm", "property": "Raman spectrum", "method": {"name": "harmonic modes at Γ, from force constants by displacements in r²SCAN", "program": "The DFT code, with our own scripts for the modes and their symmetries", "known_error": "In our tests on 8 metals, half of 23 measured Raman lines were met within 2.1%, but three were 13 to 15% off."}, "notes": ["The lines' areas aren't calculated.", "Scattering by magnons is left out.", "The k-points can move a metal's low modes far: in our tests a denser mesh raised one by half in one metal, and made a large imaginary one real in another.", "Wavevectors q are in the reciprocal axes of the conventional cell.", "The values leave out spin–orbit coupling.", "The remaining notes are on the crystal's structure and ground state.", "r²SCAN can give a metal moments that are too large, or that the real one lacks, and can choose the wrong order."], "caution": "Some of these results are doubtful; see the notes after them.", "values": {"lines_allowed_by_symmetry": 6, "strongest_line_cm-1": null, "strongest_line_percent_of_area": null, "strongest_line_efficiency_1e-9_per_cm_per_sr": null, "total_efficiency_1e-9_per_cm_per_sr": null, "lines": [{"frequency_cm-1": 77, "symmetry": "B1g", "kinetic_energy_and_motion": "Pt 72%, Ni 28%"}, {"frequency_cm-1": 114, "symmetry": "Ag", "kinetic_energy_and_motion": "Pt 81%, Ni 19%"}, {"frequency_cm-1": 149, "symmetry": "B2g", "kinetic_energy_and_motion": "Ni 100%"}, {"frequency_cm-1": 180, "symmetry": "B3g", "kinetic_energy_and_motion": "Pt 100%"}, {"frequency_cm-1": 215, "symmetry": "B1g", "kinetic_energy_and_motion": "Ni 72%, Pt 28%"}, {"frequency_cm-1": 242, "symmetry": "Ag", "kinetic_energy_and_motion": "Ni 81%, Pt 19%"}], "optical_modes_by_where_symmetry_allows_them": {"Raman": "2Ag + 2B1g + B2g + B3g", "infrared": "4B1u + 5B2u + 5B3u", "neither Raman nor infrared": "Au"}}, "structure": {"cell": {"a": 7.197, "b": 7.467, "c": 3.736}, "sites": [["Ni", "2a", 0, 0, 0], ["Ni", "4e", 0.25, 0.25, 0], ["Ni", "4h", 0.2504, 0, 0.5], ["Pt", "2b", 0.5, 0, 0], ["Pt", "4j", 0, 0.2387, 0.5]], "relaxed_in": "r²SCAN", "starting_structure": "a calculated one from the Alexandria database"}, "ground_state": {"method": "r²SCAN", "program": "dft", "energy_above_hull_meV_per_atom": 13, "magnetic_order": "ferromagnetic"}, "notes_on_the_results": {"notes": ["In r²SCAN the crystal has no gap, so any laser would be in resonance.", "Its harmonic spectrum, by frozen waves, has a mode of 327i cm⁻¹ at q = (1, 0, 1/2). Harmonic force constants are symmetric, but those from this crystal's frozen waves depart from that by up to 6.5 eV/Å², where under 0.01 is usual. So the waves' forces are unsound, perhaps because the electrons didn't keep one state as the atoms moved, and they don't show whether the crystal would distort. The same may have spoilt the numbers here. r²SCAN can invent an imaginary mode in a magnetic metal: in our test it gave a stable ferromagnet (hcp Co) a large one, in two programs."]}, "run_times": {"this_property": ["r²SCAN finite-difference Γ-point phonons with their ground state (8 atoms, 900 k-points, spin-polarised): 46 min on 16 vCPUs (Intel Xeon)."]}}